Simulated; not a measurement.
{"formula": "Tl3TmBi2Se6", "space_group": "C2/m", "property": "effective masses", "method": {"name": "r²SCAN+rVV10 without spin–orbit coupling or phonons, as the bare bands' conductivity masses, averaged over each edge's carriers at 300 K", "program": "Our DFT code and BoltzTraP2 26.3.1", "known_error": "We have no test with 4f electrons in the core, and in our tests on two lead chalcogenides, of whose gaps spin–orbit coupling takes much, masses without it were about four times the measured ones or more."}, "notes": ["A carrier's mass is the harmonic mean over directions.", "The distance to the next band is the least at one k-point, among the states within 0.1 eV of the edge.", "Spin–orbit coupling on its heavy atoms can change the masses markedly.", "Real 4f levels, which are left out, can lie within the gap, and then take the place of a band edge.", "Coordinates of k are in the reciprocal axes of the conventional cell.", "The remaining notes are on the crystal's structure and ground state.", "Tm is calculated as trivalent, with its 4f electrons held in the core, so their moment and levels are left out. Its PAW file is pslibrary's, regenerated with an added f projector that was set by agreement with VASP.", "Tm's empty 4f level may really lie below the conduction band, and narrow the gap.", "Without spin–orbit coupling, the gap in r²SCAN+rVV10 of a compound of Pb, Bi or Po can be far wider than the real one, as it is in PbTe and Bi₂Te₃.", "With spin–orbit coupling a gap in r²SCAN+rVV10 is usually too narrow, so it needn't be nearer the real one than the gap without.", "The ground state's values with spin–orbit coupling are our DFT code's without it, plus the changes that VASP finds in r²SCAN, since our DFT code can't add it with our PAW files that hold 4f electrons in the core."], "caution": "Some of these results are doubtful; see the notes after them.", "values": {"electron_mass_mₑ": 0.27, "electron_masses_by_direction_mₑ": {"at 14° from [10−1]": 0.19, "along b": 0.33, "at 19° from [101]": 0.37}, "electron_density_of_states_mass_mₑ": 0.38, "effective_density_of_conduction_states_at_300_K_per_cm3": 6e+18, "conduction_bottom_at": "zone-boundary point k = (0, 1, 0)", "distance_to_the_next_conduction_band_eV": 0.8, "hole_mass_mₑ": 0.76, "hole_masses_by_direction_mₑ": {"at 5° from the normal to the ab plane": 0.46, "at 5° from a": 1.0, "along b": 1.2}, "hole_density_of_states_mass_mₑ": 0.99, "effective_density_of_valence_states_at_300_K_per_cm3": 2.5e+19, "valence_top_at": "zone-boundary point k = (0, 0, 0.5)", "distance_to_the_next_valence_band_eV": 0.77}, "structure": {"cell": {"a": 7.268, "b": 12.589, "c": 7.971, "beta": 107.68}, "sites": [["Tl", "2a", 0, 0, 0], ["Tl", "4g", 0, 0.3315, 0], ["Tm", "2d", 0, 0.5, 0.5], ["Bi", "4h", 0, 0.1664, 0.5], ["Se", "4i", 0.2487, 0, 0.7125], ["Se", "8j", 0.2315, 0.3388, 0.7115]], "relaxed_in": "r²SCAN+rVV10", "starting_structure": "a calculated one from the Alexandria database"}, "ground_state": {"method": "r²SCAN+rVV10", "program": "our DFT code", "energy_above_hull_meV_per_atom": 2, "magnetic_order_without_4f_moments": "none"}, "notes_on_the_results": {"notes": ["Spin–orbit coupling, which is left out, may take much of so narrow a gap or invert it, which would make these masses false.", "The remaining notes are on the crystal's structure and ground state.", "The ground state's band edges weren't searched for again with spin–orbit coupling, so its gap with that may be too wide."]}, "run_times": {"this_property": ["Our DFT code, r²SCAN+rVV10 single point with band energies, 6 runs (12 atoms, 30 k-points): from 8 s (bands at 53 k-points) to 77 s (bands at 320 k-points) on 16 vCPUs, summing to 4.5 min.", "BoltzTraP2, band interpolation and Boltzmann transport (12 atoms, 2 bands, 774 irreducible k-points): 23 s on 4 vCPUs (Intel Xeon).", "Together these used 74 vCPU-minutes."]}}